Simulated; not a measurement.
{"formula": "YPd3", "space_group": "I4/mmm", "property": "plasma frequency and Fermi velocity", "method": {"name": "r²SCAN", "program": "The DFT code and BoltzTraP2 26.3.1", "known_error": "In our tests on 28 metals, its plasma frequencies missed the measured ones by 13% in the median and were mostly too high, most of all in the magnets Fe and FeSn, at 1.7 and 2.6 times the measured."}, "notes": ["BoltzTraP2 interpolated the bands from 2397 irreducible k-points. The sums over the Fermi surface are at 300 K, without spin–orbit coupling. The plasma frequency is Drude's, unscreened. All electrons are taken to have one mean free path λ, which isn't calculated. Correlations that make electrons heavier are left out."], "values": {"plasma_frequency_eV": 3.62, "rms_fermi_velocity_1e5_m_per_s": 4.39, "resistivity_times_mean_free_path_1e-16_ohm_m2": 19.6, "lowest_plasma_frequency_eV": 3.58, "highest_plasma_frequency_eV": 3.69, "resistivity_times_mean_free_path_along_best_axis_1e-16_ohm_m2": 18.8, "resistivity_times_mean_free_path_along_worst_axis_1e-16_ohm_m2": 21.4}, "structure": {"cell": {"a": 4.126, "c": 16.221}, "sites": [["Y", "4e", 0, 0, 0.1253], ["Pd", "4c", 0, 0.5, 0], ["Pd", "4d", 0, 0.5, 0.25], ["Pd", "4e", 0, 0, 0.3755]], "relaxed_in": "r²SCAN", "starting_structure": "a calculated one from the Alexandria database"}, "ground_state": {"method": "r²SCAN", "program": "dft", "energy_above_hull_meV_per_atom": 44, "magnetic_order": "none"}, "notes_on_the_results": {"notes": ["The plasma frequency is 3.58 eV in the ab plane and 3.69 along c, with a root mean square of 3.62. On their own k-mesh, these sums have 0.45 states per eV and atom at the Fermi level.", "The resistivity times λ is 18.8 × 10⁻¹⁶ Ω m² in the ab plane and 21.4 along c, with a harmonic mean of 19.6.", "The remaining notes are on the crystal's structure and ground state.", "The crystal lies 44 meV per atom above another structure of this formula, a measured one (COD 1522384) in space group Pm-3m."]}, "run_times": {"this_property": ["r²SCAN single point with band energies, 2 runs (8 atoms, 400 k-points): 17 s (bands at 60 k-points) and 25 s (bands at 157 k-points) on 4 vCPUs (Intel Xeon).", "r²SCAN single point with band energies, 9 runs (8 atoms, 400 k-points): from 9 s (bands at 320 k-points) to 25 s (bands at 799 k-points) on 16 vCPUs, summing to 2.3 min.", "BoltzTraP2, band interpolation and Boltzmann transport, 5 runs (8 atoms, 5 bands): from 7 s (60 irreducible k-points) to 47 s (2,397 irreducible k-points) on 4 vCPUs (AMD EPYC), summing to 86 s.", "Together these used 46 vCPU-minutes."]}}